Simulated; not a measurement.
{"what": "the Si 2p XPS line at a defect", "defect": "interstitial H", "place": "6.7 Å into the Si₀.₅Ge₀.₅ from interface 1, the upper (001) face of Si₀.₅Ge₀.₅ under SiO₂", "stack": "HfO₂/SiO₂ on Si₀.₅Ge₀.₅(001)", "series": ["XPS lines: interstitial H beside site 52 in a stack of HfO₂/SiO₂ on Si(001), and in stacks of the same bonding, by the channel's share of Ge"], "model": "The clean cell has 289 atoms and is 10.9 × 10.9 Å in the plane. It repeats 16 Å of Si₀.₅Ge₀.₅, 6 Å of amorphous SiO₂, 10 Å of amorphous HfO₂ and 6 Å of amorphous SiO₂, with no vacuum. The cell is a periodic stack of 16 Å of Si₀.₅Ge₀.₅(001), at Si's r²SCAN lattice in the plane, and 10 Å of amorphous HfO₂, of about 9.5 g/cm³, with 6 Å of amorphous SiO₂ between them on each side. The alloy is ordered, and its outermost plane on each face is all Si. The channel's two faces have 24 Si–O and 4 Si–H bonds, and 2 Si–Si between their own atoms. The film has just enough oxygen to close every shell. The learned potentials NEP89 and PET-MAD melted the film and cooled it over about 160 ps, with restraints that kept the faces' chosen bonds, the layers and a small dipole, and kept it from crystallising. It was chosen from several such quenches for a clean gap and a weak field in the channel, in r²SCAN, as HfO₂/SiO₂ on Si(001), whose elements were then changed. r²SCAN made and undid 12 defects in it, to let it settle, and relaxed its atoms and its period. A real interface has many local structures, and this is only one model.", "method": "XPS binding energies by ΔSCF in VASP 6.6.1, with plane waves to 420 eV and PAW potentials, in the screened hybrid HSE06, the meta-GGA r²SCAN and the GGA PBEsol, each self-consistent. A binding energy is the total energy with one core electron taken from one atom, less the ground state's, with the atoms held. The valence electrons relax about the hole. The hole is spherical and has no spin, and the other core electrons are frozen, so there are no multiplets, spin–orbit splittings, satellites or widths. The structures were relaxed beforehand in our DFT code's HSE06. The runs have the one k-point (¼, ¼, ¼). The electron leaves the cell, and the hole's periodic images are removed by this study's own solution of Komsa and Pasquarello's model, with the layers' calculated optical permittivities. That leaves a lone hole at its nearest interface, with the thick layer on each side going on for ever, and with any layer of under 8.5 Å between them as it is. No layer has free carriers. The defect has the lowest form that a search found near its site, from starts that were built by rule or proposed by learned potentials. It's named as it was built, and its bonds show what it became. Only a few of the added and near atoms have a hole. Most near ones were picked for a bond to an added atom or for the largest change of their potential in our DFT code, so they aren't typical. Each charge has the spin that a search for lower electronic states found in our DFT code, and keeps it with the hole. Of the charges that stayed at the defect, those given are up to three that HSE06 has lowest as the Fermi level crosses the gap of Si₀.₅Ge₀.₅, with the one at its top, and the neutral one of a bare O vacancy. None under −4 was tried, and those over +4 only for some impurities and added protons. The defect's own images are removed by that model too, with static permittivities, and its cell is lined up with the clean stack at the far atoms. The PAW files are Ge_d_GW, H, Hf_sv_GW, O and Si_GW. VASP's warning from BRMIX comes once, as a charged cell's run starts from neutral atoms' densities, and is harmless there. Where mixing didn't settle, a run went on by direct minimisation, and any error from FEXCP is that first try's.", "known_errors": "Against measurements, this study's HSE06 values (r²SCAN's at metals) were off on average by 0.32 eV (28.4%) in 55 shifts of atoms at interfaces or defects (with the right sign in 50 of the 51 of 0.3 eV or more), 0.33 eV (12.1%) in 16 shifts between layers (with the right sign in 16 of the 16 of 0.3 eV or more) and 0.42 eV (42% of a typical shift of 1 eV) in 38 lines counted from another element's or from a metal's Fermi level. Our marks are 25% with nine right signs in ten for each of the first two groups, and 0.5 eV for the third. By those, the first misses. Without GeO₂'s values, whose miss led us to change Ge's PAW file, the first group was 0.29 eV (26.6%) off, and the first misses. 49 more measured values have no calculated one. A measured peak's assignment to a bonding is itself often inferred, and some were measured on another shell, as Ga's and Ge's 3d. Of the shifts in the first two groups, Si's 36 were 0.20 eV (10.8%) off. As a test of the frozen core, HSE06's shifts between gas molecules were set against all-electron ΔSCF in PySCF: Si 2p was, on average over 5 shifts, 0.26 eV (12%) too large. In r²SCAN, a cell of twice the area moved six shifts in three clean stacks by up to 0.04 eV (4% of a shift of 1 eV), and a 4 × 4 mesh of k-points by up to 0.01. A shift between two layers includes this model's interface dipole. Its error can only be judged from the band offsets, which have the functional's own error too. In our DFT code's HSE06 its barrier for holes from amorphous HfO₂ into amorphous SiO₂, as a mean over its interfaces, is 0.54 eV (53%) under the median of 2 laboratories' measurements. Over this study's defects the size checks average 0.02, 0.03 and 0.07 eV at charges 0, ±1 and ±2 (about 9, 3 and 6% of the initial-state changes), though far-reaching forms have none. At ±3 and ±4, where few have one, the correction for the defect's images averages 0.4 eV (25%). No higher charge has one, so those are the least sure. ", "notes": ["No value is given where it wasn't run, as r²SCAN's hole had drawn electrons into an empty level. That is so in HSE06 for Si47 in charge +1 and Si52 in charge +1.", "No value is given where the hole pulls an empty level under the filled ones, and draws electrons into it, which sudden photoemission need not do. That is so in r²SCAN and PBEsol for Si47 in charge +1 and Si52 in charge +1."], "conventions": "A shift is positive where the binding energy is higher, and counts from a layer's mean line in the clean stack: Si 2p from that of the Si₀.₅Ge₀.₅. A mean line is that of the layer's regular inner atoms, with their mean initial state and the mean screening of up to three of them. A shift's initial-state part is that of the core's Kohn–Sham level in the ground state, and its final-state part is the rest, which comes from how the hole is screened. Each binding energy is calculated as a difference from the same line in a gas, and put on an absolute scale by the measured Si 2p at 107.3 eV in SiH₄ (as given in Ozaki, arXiv:1607.05544, 2016). A shift uses no measured value. The valence edge of Si₀.₅Ge₀.₅ is its bulk's, at the layer's middle in the clean stack, in each functional's own bands, and a crystal's includes spin–orbit coupling. Its distance from this cell's last filled level is our DFT code's, with r²SCAN's for PBEsol. A measurement from the Fermi level is higher by that level's height over the edge. An IAO charge is an atom's charge in our DFT code's intrinsic atomic orbitals, in HSE06, without the hole. Atoms keep their numbers in the clean stack. A depth counts from the plane that divides two layers, which an interface's own atoms can lie on either side of. Interface 1 is the upper (001) face of Si₀.₅Ge₀.₅ under SiO₂. Interface 2 is the first interface of SiO₂ with HfO₂. Interface 3 is the second interface of SiO₂ with HfO₂. Interface 4 is the lower (001) face of Si₀.₅Ge₀.₅ under SiO₂. Added atoms follow the last. A change is an atom's binding energy with the defect, less its own in the clean stack. Places in Å count from the defect's centre, with z across the layers. A size check is what a cell of twice the area, relaxed again, would add to a line's initial-state part, going by the potential at that atom in our DFT code's HSE06. The values don't include it.", "mean_lines_of_the_clean_stack": [{"line": "Si 2p", "layer": "Si₀.₅Ge₀.₅", "inner_atoms": 32, "of_which_a_hole_counts_in_the_mean": 1, "shift_eV": "the zero", "Si 2p binding energy from the valence edge of Si₀.₅Ge₀.₅, eV": {"HSE06": 99.69, "r²SCAN": 99.8, "PBEsol": 100.09}, "standard_deviation_of_their_initial_state_shifts_in_PBEsol_eV": 0.07, "slope_of_the_layer's_initial_state_shifts_along_z_in_PBEsol_eV_per_nm": 0.03, "part of the line that is screening by the other layers, in the continuum model, eV": 0.02}, {"line": "Si 2p", "layer": "amorphous SiO₂ between interfaces 1 and 2", "inner_atoms": 9, "of_which_a_hole_counts_in_the_mean": 3, "shift_eV": {"HSE06": 3.7, "r²SCAN": 3.79, "PBEsol": 3.4}, "Si 2p binding energy from the valence edge of Si₀.₅Ge₀.₅, eV": {"HSE06": 103.39, "r²SCAN": 103.59, "PBEsol": 103.49}, "standard_deviation_of_their_initial_state_shifts_in_PBEsol_eV": 0.22, "slope_of_the_layer's_initial_state_shifts_along_z_in_PBEsol_eV_per_nm": -0.36, "part of the line that is screening by the other layers, in the continuum model, eV": -0.56}, {"line": "Si 2p", "layer": "amorphous SiO₂ between interfaces 3 and 4", "inner_atoms": 8, "of_which_a_hole_counts_in_the_mean": 3, "shift_eV": {"HSE06": 3.88, "r²SCAN": 3.96, "PBEsol": 3.54}, "Si 2p binding energy from the valence edge of Si₀.₅Ge₀.₅, eV": {"HSE06": 103.57, "r²SCAN": 103.76, "PBEsol": 103.63}, "standard_deviation_of_their_initial_state_shifts_in_PBEsol_eV": 0.54, "slope_of_the_layer's_initial_state_shifts_along_z_in_PBEsol_eV_per_nm": -0.12, "part of the line that is screening by the other layers, in the continuum model, eV": -0.57}], "the_same_atoms_in_the_clean_stack": [{"atom": "Si47", "place": "7.4 Å into the Si₀.₅Ge₀.₅ from interface 4", "bonds_angstrom": {"Si36": 2.372, "Si52": 2.373, "Ge39": 2.391, "Ge55": 2.394}, "iao_charge": 0.05, "Si 2p shift, eV": {"HSE06": 0.07, "r²SCAN": 0.07, "PBEsol": 0.07}, "parts_of_PBEsol's_shift_eV": {"initial_state": 0.05, "final_state": 0.02}}, {"atom": "Si58", "place": "6.0 Å into the Si₀.₅Ge₀.₅ from interface 1", "bonds_angstrom": {"Ge65": 2.359, "Ge50": 2.374, "Ge49": 2.375, "Si66": 2.377}, "iao_charge": 0.07, "Si 2p shift, eV": {"HSE06": -0.01, "r²SCAN": 0.0, "PBEsol": 0.0}, "parts_of_PBEsol's_shift_eV": {"initial_state": -0.01, "final_state": 0.01}}, {"atom": "Si52", "place": "7.4 Å into the Si₀.₅Ge₀.₅ from interface 1", "bonds_angstrom": {"Si44": 2.352, "Si60": 2.353, "Si63": 2.362, "Si47": 2.373}, "iao_charge": 0.0, "Si 2p shift, eV": {"HSE06": -0.01, "r²SCAN": -0.02, "PBEsol": -0.02}, "parts_of_PBEsol's_shift_eV": {"initial_state": -0.11, "final_state": 0.09}}], "with_the_defect": [{"charge": "+1", "net_spin_moment_mu_B": 0, "Fermi levels at which our DFT code's HSE06 has it lowest of the charges that stayed at the defect, in eV over the valence edge of Si₀.₅Ge₀.₅ where that layer comes nearest, in a gap of 0.74 eV": [0.0, 0.24], "place": "8.1 Å into the Si₀.₅Ge₀.₅ from interface 4", "new_bonds_angstrom": {"Si47–H290": 1.6, "Si52–H290": 1.61}, "broken_bonds_angstrom": {"Si47–Si52": 3.2}, "atoms_with_a_hole": [{"atom": "Si47", "which": "bonded to the added H", "place": "7.1 Å into the Si₀.₅Ge₀.₅ from interface 4", "bonds_angstrom": {"H290": 1.605, "Si36": 2.349, "Ge55": 2.367, "Ge39": 2.371}, "iao_charge": 0.26, "size_check_eV": 0.02}, {"atom": "Si58", "which": "5.5 Å from the defect's centre", "place": "6.0 Å into the Si₀.₅Ge₀.₅ from interface 1", "bonds_angstrom": {"Ge65": 2.357, "Ge50": 2.373, "Si66": 2.376, "Ge49": 2.377}, "iao_charge": 0.07, "Si 2p shift, eV": {"HSE06": 0.2, "r²SCAN": 0.2, "PBEsol": 0.15}, "parts_of_PBEsol's_shift_eV": {"initial_state": 0.15, "final_state": 0.0}, "change_eV": {"HSE06": 0.21, "r²SCAN": 0.19, "PBEsol": 0.15}, "parts_of_PBEsol's_change_eV": {"initial_state": 0.17, "final_state": -0.02}, "size_check_eV": 0.0}, {"atom": "Si52", "which": "bonded to the added H", "place": "7.2 Å into the Si₀.₅Ge₀.₅ from interface 1", "bonds_angstrom": {"H290": 1.608, "Si44": 2.328, "Si60": 2.333, "Si63": 2.342}, "iao_charge": 0.22, "size_check_eV": 0.02}], "near_atoms_angstrom": {"H290": [0.0, 0.0, 0.0], "Si47": [0.82, 1.03, -0.92], "Si52": [-1.0, -0.84, 0.94], "Si44": [-2.2, -1.97, -0.71], "Ge39": [2.11, -0.55, -2.13], "Si63": [0.56, -2.04, 2.2], "Ge55": [2.04, 2.19, 0.75], "Si60": [-2.15, 0.78, 2.17], "Si36": [-0.78, 2.2, -2.16], "Ge53": [1.95, -3.3, 0.72], "Ge31": [0.59, -1.92, -3.39], "Si48": [3.36, -1.96, -0.67], "Ge34": [-0.84, -3.33, -2.08], "Si64": [3.32, 0.77, 2.17], "Ge71": [1.92, -0.6, 3.53], "Ge35": [-3.47, -0.56, -2.12], "Si42": [-2.08, 3.5, -0.67], "Si58": [-2.1, -4.62, 2.14]}, "PBEsol's initial-state changes of the near atoms' lines, with no hole, eV": {"Si47 2p": 0.75, "Si52 2p": 0.77, "Si44 2p": 0.27, "Ge39 2p": 0.28, "Si63 2p": 0.25, "Ge55 2p": 0.3, "Si60 2p": 0.26, "Si36 2p": 0.28, "Ge53 2p": 0.22, "Ge31 2p": 0.23, "Si48 2p": 0.23, "Ge34 2p": 0.23, "Si64 2p": 0.23, "Ge71 2p": 0.22, "Ge35 2p": 0.22, "Si42 2p": 0.22}}, {"charge": "−1", "net_spin_moment_mu_B": 0, "Fermi levels at which our DFT code's HSE06 has it lowest of the charges that stayed at the defect, in eV over the valence edge of Si₀.₅Ge₀.₅ where that layer comes nearest, in a gap of 0.74 eV": [0.24, 0.74], "place": "7.2 Å into the Si₀.₅Ge₀.₅ from interface 1", "new_bonds_angstrom": {"Si58–H290": 1.63}, "atoms_with_a_hole": [{"atom": "Si47", "which": "4.7 Å from the defect's centre", "place": "7.4 Å into the Si₀.₅Ge₀.₅ from interface 4", "bonds_angstrom": {"Si52": 2.373, "Si36": 2.374, "Ge39": 2.394, "Ge55": 2.397}, "iao_charge": 0.05, "Si 2p shift, eV": {"HSE06": -0.12, "r²SCAN": -0.11, "PBEsol": -0.07}, "parts_of_PBEsol's_shift_eV": {"initial_state": -0.08, "final_state": 0.01}, "change_eV": {"HSE06": -0.19, "r²SCAN": -0.18, "PBEsol": -0.14}, "parts_of_PBEsol's_change_eV": {"initial_state": -0.13, "final_state": -0.01}, "size_check_eV": -0.02}, {"atom": "Si58", "which": "bonded to the added H", "place": "6.2 Å into the Si₀.₅Ge₀.₅ from interface 1", "bonds_angstrom": {"H290": 1.626, "Ge49": 2.362, "Ge50": 2.365, "Si66": 2.372, "Ge65": 2.526}, "iao_charge": 0.16, "Si 2p shift, eV": {"HSE06": -0.41, "r²SCAN": -0.4, "PBEsol": -0.36}, "parts_of_PBEsol's_shift_eV": {"initial_state": -0.41, "final_state": 0.05}, "change_eV": {"HSE06": -0.4, "r²SCAN": -0.4, "PBEsol": -0.36}, "parts_of_PBEsol's_change_eV": {"initial_state": -0.4, "final_state": 0.04}, "size_check_eV": -0.02}, {"atom": "Si52", "which": "2.8 Å from the defect's centre", "place": "7.4 Å into the Si₀.₅Ge₀.₅ from interface 1", "bonds_angstrom": {"Si60": 2.349, "Si44": 2.354, "Si63": 2.362, "Si47": 2.373}, "iao_charge": 0.01, "Si 2p shift, eV": {"HSE06": -0.29, "r²SCAN": -0.29, "PBEsol": -0.24}, "parts_of_PBEsol's_shift_eV": {"initial_state": -0.32, "final_state": 0.08}, "change_eV": {"HSE06": -0.29, "r²SCAN": -0.27, "PBEsol": -0.22}, "parts_of_PBEsol's_change_eV": {"initial_state": -0.21, "final_state": -0.01}, "size_check_eV": -0.02}], "near_atoms_angstrom": {"H290": [0.0, 0.0, 0.0], "Si58": [-0.95, -0.96, 0.91], "Si63": [1.45, 1.43, 1.15], "Si44": [-1.25, 1.47, -1.62], "Ge45": [1.5, -1.31, -1.65], "Si66": [0.2, 0.14, 2.67], "Ge49": [-2.67, 0.11, -0.3], "Ge50": [0.15, -2.7, -0.24], "Si52": [0.13, 2.79, -0.25], "Ge53": [2.86, 0.08, -0.23], "Ge34": [0.05, 0.05, -3.01], "Ge65": [-2.44, -2.49, 2.25], "Ge59": [-3.97, 1.43, 1.23], "Si76": [-1.15, 1.52, 4.01], "Ge61": [1.55, -4.01, 1.2], "Si60": [-1.18, 4.17, 1.13], "Si77": [1.5, -1.25, 4.06], "Si47": [1.47, 4.17, -1.64]}, "PBEsol's initial-state changes of the near atoms' lines, with no hole, eV": {"Si58 2p": -0.4, "Si63 2p": -0.24, "Si44 2p": -0.25, "Ge45 2p": -0.26, "Si66 2p": -0.46, "Ge49 2p": -0.36, "Ge50 2p": -0.32, "Si52 2p": -0.21, "Ge53 2p": -0.21, "Ge34 2p": -0.18, "Ge65 2p": -0.52, "Ge59 2p": -0.18, "Si76 2p": -0.25, "Ge61 2p": -0.17, "Si60 2p": -0.18, "Si77 2p": -0.24}}], "agreement_of_the_functionals_on_the_changes": {"margin": 0.1, "all methods": {"on_each_atom's_sign": {"agree": 4, "disagree": 0}, "on_each_pair's_order": {"agree": 5, "disagree": 0, "too_close_to_tell": 1}}, "r²SCAN against HSE06": {"on_each_atom's_sign": {"agree": 4, "disagree": 0}, "on_each_pair's_order": {"agree": 5, "disagree": 0, "too_close_to_tell": 1}, "mean_difference": 0.0025, "mean_absolute_difference_as_percent_of_the_mean_size": 4.6, "mean_absolute_difference_in_changes_between_atoms_as_percent_of_their_mean_size": 6.7}, "PBEsol against HSE06": {"on_each_atom's_sign": {"agree": 4, "disagree": 0}, "on_each_pair's_order": {"agree": 5, "disagree": 0, "too_close_to_tell": 1}, "mean_difference": 0.025, "mean_absolute_difference_as_percent_of_the_mean_size": 20.2, "mean_absolute_difference_in_changes_between_atoms_as_percent_of_their_mean_size": 20.7}}, "median minutes for one hole on 32 CPUs, with each functional starting from the last one's orbitals": {"PBEsol": 16.1, "r²SCAN": 10.8, "HSE06": 86.0}, "run_times": ["single points of the ground state in VASP, in PBEsol, then r²SCAN, then HSE06, 3 runs (289 to 290 atoms): 8,088 to 10,082 s each on 32 vCPUs (AMD EPYC).", "single points with a core hole in VASP, in PBEsol, then r²SCAN, then HSE06, 14 runs (289 to 290 atoms): 5,266 to 9,354 s each on 32 vCPUs (AMD EPYC, Intel Xeon).", "single points with a core hole in VASP, in PBEsol, then r²SCAN, 2 runs (290 atoms): 1,364 to 2,872 s each on 32 vCPUs (AMD EPYC)."]}